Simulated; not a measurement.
{"step": "Ru(EtCp)(dmpd)* → Ru(CH3C(CH)CHC(CH2)CH3)(EtCp)* + H*", "abbreviations": {"dmpd": "2,4-dimethylpentadienyl, C7H11", "EtCp": "ethylcyclopentadienyl, C7H9"}, "face": "Ru(0001)", "about": "Part of a network of reactions for the thermal atomic layer deposition of Ru on itself. The slab was cut from the crystal at rev-vdW-DF2's lattice (a = 2.711, c = 4.276 Å), and is 6.4 Å thick, with its lowest 50% of atoms held. In rev-vdW-DF2's tests of this slab with Cl, CO and an adatom, a finer k-mesh than the energies' moved an energy of adsorption by up to 0.01 eV (0.5%), a wider cell (where the site was the same) by 0.01 eV (0.6%), and more held layers by 0.07 eV (3.3%), where the percentages are of those energies' mean size.", "method": "Plane-wave PAW DFT in our DFT code. rev-vdW-DF2 made the structures and vibrations, from starts that learned potentials proposed, and r²SCAN+rVV10, optB88-vdW and RPBE are single points on those structures. optB88-vdW is close kin to rev-vdW-DF2, so their agreement shows little, and RPBE has no dispersion, so it binds large fragments too weakly. A star marks what is adsorbed. Each fragment is alone in its cell on a clean face, where a film that grows is crowded and rough. Energies are electronic, with no zero-point energy unless they say so. The slab is Ru100, with its lowest 50 atoms held, in a cell of 1.59 nm² by 25 Å, with a dipole correction. Its k-mesh is 2×2 shifted for structures and 3×3 shifted for energies, which are extrapolated from a Gaussian smearing of 0.2 eV. Each energy had a search for lower electronic states. rev-vdW-DF2's also tested for a magnet, and the other methods have spin only where it found one. Wavenumbers are with the slab held still, so by the reduced mass the stretch of a bond to one of its atoms is too low, by up to about half where that atom is much the lighter. Reactants and products are each at their lowest found, and apart, from runs that aren't among those timed here. For a metal complex that any cycle doses, a whole silane, H2, O2, O3 and N2O, that is only among the forms in which it lands from the gas. Free molecules and solids were relaxed in rev-vdW-DF2 too, in cells and meshes of their own, and each method has one cutoff for them and the slab. Atoms count as bonded within 1.22 times the sum of their covalent radii plus 0.1 Å, and hollows of different stacking aren't told apart.", "search": "The learned potential PET-MAD began 18 scans and 40 guesses with the bonds half made, and refined the lowest, which it also tried at 24 other places. Another learned potential climbed from 32 copies of the lowest tops. DFT tried 4 of the lowest paths, and a lower one may exist. Moves between sites and conformers are taken to be faster than the step. One calculator jumped between all these structures, which is the likely cause of any warning on its trajectory's energy.", "known_errors": ["Against 15 barriers of small molecules on Ru, Rh, Ir and NiAl, derived from measurements (three are those of functionals that match molecular beams, one of them RPBE), the mean absolute error was 0.41 eV (46% of the mean size) in rev-vdW-DF2, 0.50 (55%) in r²SCAN+rVV10, 0.35 (39%) in optB88-vdW and 0.16 (18%) in RPBE. On average rev-vdW-DF2 put the 7 from the gas 0.56 eV (77%) too low, the 5 splittings on the surface 0.29 eV (31%) too low and the 3 recombinations 0.28 eV (22%) too high. In rev-vdW-DF2, 29 differences between them of over 0.2 eV (0.87 on average) were 58% off, and 86% had the right sign. So rev-vdW-DF2 missed our pass mark (0.2 eV and 25%, with differences under 50% off and 85% right in sign). RPBE met it. Trends between faces are barely tested. No measured case had a halogen, a precursor or a large ligand, or was on Mo or a silicide.", "In all 26 whole reactions that were checked against tabulated enthalpies (of metal halides, carbonyls and RuO₄), all four methods put the way from the gaseous precursor to the film too far uphill, by a mean 1.6 to 1.9 eV a molecule (47% to 57% of the mean size). Their spread doesn't show this error, and how it's shared among the steps is unknown.", "A random 162 steps were searched again on PET-MAD alone, about three times as hard and from another seed. In rev-vdW-DF2 its top was over 0.1 eV lower (about 14% of a typical barrier) in 24, and that much higher in 11. Only 10 of the lower ones were converged saddles that lead to the products, and those were at most 0.5 eV lower.", "As a test of the program alone, VASP made r²SCAN+rVV10 single points on the same structures for 1099 steps of smaller fragments without spin. Its barriers differed from our DFT code's by a mean 0.004 eV (0.6% of their mean size), and by at most 0.03."], "outcome": "The top is a saddle that was converged on DFT's forces, with a negative curvature along its mode. DFT relaxations from its two sides gave the structures before and after it. Those could stop at 0.05 eV/Å, so either may be a shelf and no true minimum.", "top_above_the_reactants_eV": {"rev-vdW-DF2": 0.38, "r²SCAN+rVV10": 0.36, "optB88-vdW": 0.55, "RPBE": 1.07, "range": "0.71 eV, 120% of their mean size (0.19 eV without RPBE)"}, "top_above_the_free_molecule_eV": {"rev-vdW-DF2": -1.12, "r²SCAN+rVV10": -1.58, "optB88-vdW": -0.94, "RPBE": 1.69, "range": "3.27 eV, 245% of their mean size (0.64 eV without RPBE)", "signs": "differ, but only by RPBE's"}, "reaction_energy_eV": {"rev-vdW-DF2": -2.95, "r²SCAN+rVV10": -3.11, "optB88-vdW": -2.75, "RPBE": -1.98, "range": "1.13 eV, 42% of their mean size (0.36 eV without RPBE)", "signs": "agree"}, "rates": {"about": "By transition-state theory, at kT/h over the highest in free energy of the top and the two sides, with no tunnelling, diffusion or count of equivalent paths. Where two fragments meet, a constant is per site, and is to be multiplied by both coverages. The adsorbate's atoms vibrate harmonically on a rigid slab, with imaginary modes and those under 50 cm⁻¹ raised to that, which understates the entropy of what is loosely bound.", "°C": [200, 300, 400], "forward": {"rev-vdW-DF2_zero_point_change_to_the_top_eV": -0.24, "rev-vdW-DF2_prefactor_over_the_top_at_300_°C_per_s": "2.6e+12", "log10_rate_constant_per_s": {"rev-vdW-DF2": [10.8, 11.2, 11.5], "r²SCAN+rVV10": [11.1, 11.4, 11.6], "optB88-vdW": [9.0, 9.7, 10.2], "RPBE": [3.4, 5.1, 6.3], "range": [7.7, 6.3, 5.3], "range_without_RPBE": [2.1, 1.7, 1.4]}}, "backward": {"rev-vdW-DF2_zero_point_change_to_the_top_eV": -0.07, "rev-vdW-DF2_prefactor_over_the_top_at_300_°C_per_s": "2.3e+13", "log10_rate_constant_per_s": {"rev-vdW-DF2": [-21.4, -15.3, -10.9], "r²SCAN+rVV10": [-22.9, -16.5, -12.0], "optB88-vdW": [-21.2, -15.1, -10.8], "RPBE": [-18.5, -12.8, -8.9], "range": [4.4, 3.7, 3.1], "range_without_RPBE": [1.7, 1.4, 1.2]}}, "from_the_gas": {"about": "Of an ideal gas that is trapped at every collision, and then either leaves or takes this step, on 15 sites a nm².", "collisions_per_site_and_s_at_10_Pa": [4700.0, 4300.0, 4000.0], "log10_chance_per_collision": {"rev-vdW-DF2": [0.0, 0.0, 0.0], "r²SCAN+rVV10": [0.0, 0.0, 0.0], "optB88-vdW": [0.0, 0.0, 0.0], "RPBE": [-20.4, -17.5, -15.5], "range": [20.4, 17.5, 15.5], "range_without_RPBE": [0.0, 0.0, 0.0]}}}, "in_rev-vdW-DF2": {"apart": {"Ru(EtCp)(dmpd)*": "C to 1 Ru (×2)", "Ru(CH3C(CH)CHC(CH2)CH3)(EtCp)*": "Ru to 3 Ru; C to 1 Ru (×3); C to 2 Ru (×2); H to 1 Ru", "H*": "H to 3 Ru"}, "along_the_path": {"before": {"eV_against_the_top_on_the_structures_mesh": -0.12, "parting_C2–H3_Å": 1.17, "bonded": "C to 2 Ru; H to 1 Ru; C to 1 Ru (×4)"}, "top": {"eV_against_the_top_on_the_structures_mesh": 0.0, "parting_C2–H3_Å": 1.45, "bonded": "C to 3 Ru; H to 1 Ru; C to 1 Ru (×4)"}, "after": {"eV_against_the_top_on_the_structures_mesh": -1.1, "parting_C2–H3_Å": 2.82, "bonded": "Ru to 1 Ru; C to 3 Ru; H to 3 Ru; C to 1 Ru (×4)"}}, "at_the_top": {"bonds_to_the_slab_Å": {"C2–Ru(s)": [2.12, 2.27, 2.42], "H3–Ru(s)": [1.79], "C5–Ru(s)": [2.36], "C10–Ru(s)": [2.23], "C12–Ru(s)": [2.24], "C13–Ru(s)": [2.22]}, "own_bonds_Å": {"Ru1–C2": 2.44, "Ru1–C5": 2.27, "C2–C5": 1.46, "C5–C6": 1.52, "Ru1–C10": 2.4, "C5–C10": 1.48, "Ru1–C12": 2.37, "C10–C12": 1.5, "Ru1–C13": 2.31, "C12–C13": 1.47, "C12–C16": 1.52, "C20–C24": 1.52, "Ru1–C27": 2.19, "C24–C27": 1.5, "Ru1–C28": 2.18, "C27–C28": 1.44, "Ru1–C30": 2.15, "C28–C30": 1.44, "Ru1–C32": 2.16, "C30–C32": 1.44, "Ru1–C34": 2.16, "C27–C34": 1.45, "C32–C34": 1.43}, "bader_charge_e": -0.23, "bader_charges_e": {"Ru1": 0.67, "C2": -0.35, "C5": -0.14, "C6": 0.03, "C10": -0.17, "C12": -0.15, "C13": -0.27, "C16": 0.02, "C20": 0.02, "C24": 0.06, "C27": -0.07, "C28": -0.1, "C30": -0.1, "C32": -0.09, "C34": -0.11}, "work_function_eV": {"clean": 5.29, "with_it": 3.69}, "d_band_centre_of_the_bonded_atoms_when_clean_eV": -1.46, "largest_move_of_a_slab_atom_Å": 0.18, "wavenumbers_cm-1": "548i 33 40 46 61 81 91 106 114 138 147 161 175 199 221 230 232 242 270 278 287 311 350 357 376 379 396 411 423 448 497 560 566 575 602 607 699 744 757 793 805 811 827 829 859 881 884 889 932 947 968 973 989 997 1001 1007 1026 1035 1046 1060 1080 1126 1168 1184 1213 1222 1241 1255 1280 1292 1319 1339 1346 1350 1353 1362 1370 1375 1405 1407 1411 1418 1426 1438 1441 1449 2605 2725 2881 2883 2916 2918 2923 2940 2972 2984 2988 3000 3007 3010 3023 3117 3126 3137 3144", "structure_Å": "Ru1 0.00 0.00 3.46; C2 -0.63 1.52 1.66; H3 -1.16 0.18 1.81; H4 -1.48 2.10 2.10; C5 0.64 1.84 2.31; C6 0.80 3.11 3.13; H7 -0.11 3.72 3.08; H8 1.63 3.72 2.73; H9 1.03 2.88 4.18; C10 1.82 0.95 2.21; H11 2.70 1.43 2.66; C12 1.98 -0.54 2.28; C13 0.99 -1.62 2.15; H14 1.22 -2.52 2.74; H15 -0.12 -1.45 1.97; C16 3.25 -0.98 2.99; H17 3.07 -1.10 4.07; H18 4.07 -0.25 2.85; H19 3.60 -1.95 2.60; C20 -3.71 -1.70 3.72; H21 -3.72 -2.36 4.60; H22 -3.06 -2.15 2.95; H23 -4.72 -1.68 3.29; C24 -3.25 -0.29 4.07; H25 -3.34 0.37 3.19; H26 -3.93 0.15 4.83; C27 -1.85 -0.22 4.62; C28 -0.97 -1.32 4.89; H29 -1.19 -2.36 4.68; C30 0.25 -0.82 5.44; H31 1.11 -1.41 5.75; C32 0.14 0.62 5.53; H33 0.89 1.29 5.93; C34 -1.15 0.98 5.01; H35 -1.54 1.99 4.93; Ru(s) -0.81 0.15 0.05; Ru(s) -2.10 2.51 0.01; Ru(s) 0.64 2.47 0.03; Ru(s) 2.10 0.14 0.15; Ru(s) 0.65 -2.20 0.04"}}, "notes": ["Ru(EtCp)(dmpd)* is taken as it lands from the gas, with no full bond from its Ru to the slab. A form with one may be much lower, and may be the one in which it lands on another face.", "Whatever has over nine atoms other than H is in a wider cell than the rest. Each energy is taken against its own cell's clean slab.", "In RPBE the reactant lies above the free molecule at this structure, so that method's rates here mean little."], "run_times": ["a search for a fragment's poses with the learned potential PET-MAD (135 atoms): 786 s on 16 vCPUs (AMD EPYC).", "a search for a step's saddles with the learned potential PET-MAD (135 atoms): 1,940 s on 16 vCPUs (AMD EPYC).", "rev-vdW-DF2 search for a saddle and its ends in our DFT code, with the learned potential PET-MAD choosing the steps, 2 runs (135 atoms): 1,218 to 2,608 s each on 16 vCPUs (AMD EPYC).", "rev-vdW-DF2 relaxation of a slab in our DFT code (100 atoms): 82 s on 16 vCPUs (AMD EPYC).", "rev-vdW-DF2 single point on a slab in our DFT code, with a search for lower electronic states, 2 runs (100 atoms): 47 to 779 s each on 16 vCPUs (AMD EPYC).", "r²SCAN+rVV10 single point on a slab in our DFT code, with a search for lower electronic states, 2 runs (100 to 135 atoms): 266 to 360 s each on 16 vCPUs (AMD EPYC).", "optB88-vdW single point on a slab in our DFT code, with a search for lower electronic states, 2 runs (100 to 135 atoms): 78 to 102 s each on 16 vCPUs (AMD EPYC).", "RPBE single point on a slab in our DFT code, with a search for lower electronic states, 2 runs (100 to 135 atoms): 54 to 86 s each on 16 vCPUs (AMD EPYC).", "searches for saddles and their ends with a learned potential, and not DFT (135 atoms): 47 s on one shared H100.", "a run of our DFT code that needed more memory (135 atoms): 900 s on 16 vCPUs (AMD EPYC).", "rev-vdW-DF2 single point on a slab in our DFT code, with a search for lower electronic states (135 atoms): 373 s on 32 vCPUs (AMD EPYC).", "rev-vdW-DF2 force constants of an adsorbate by finite differences in our DFT code, 6 runs (135 atoms): 1,008 to 1,768 s each on 16 vCPUs (AMD EPYC)."]}